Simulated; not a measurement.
{"material": "amorphous Cu₆₁Si₃₉", "nominal_atomic_percent": {"Cu": 61.0, "Si": 39.0}, "how_its_cells_were_made": "The learned potential PET-MAD-S 1.6 cooled 6 melts of about 100 atoms (starting temperature 1000 to 1100 K) at 11 to 12 K/ps, with its pressure corrected to DFT's, to 45% of their starting temperature, and then to 300 K in a few ps. VASP, in r²SCAN at one k-point, without spin, then relaxed each glass's atoms and volume at 0 K. So fast a quench leaves more disorder than a real glass has, and the composition may really crystallise or unmix.", "cells": 6, "density": {"method": "The volume that VASP's r²SCAN gave after the learned potential's quench.", "known_error": "Against 31 measured amorphous metals it was 3% high on average, and its root-mean-square error in a change was 9%.", "g_per_cm3": 6.29}, "resistivity": {"method": "Calculated by the Kubo–Greenwood formula, in r²SCAN without spin, by our plane-wave PAW DFT code, at 500 eV on a shifted 3×3×3 mesh. The formula's delta function is broadened to a half-width of 0.1 eV at 1/e of its height. The cells' conductivities are averaged over the axes and then over the cells. The structure is VASP's relaxed one, with no thermal motion, so the temperature enters only by the Fermi function. Spin–orbit coupling, localisation beyond the cell, and a real sample's impurities, voids and surfaces are left out.", "known_error": "It narrowly missed our bar on 93 measured amorphous metals with under 40% of Mn, Fe and Co. It was about 10% low on average, and the root-mean-square error of the logarithm was 26% (32% among films), against 53% for one constant. By a split made afterwards, the 71 that are based on transition metals give 21% against 28%, with 83% of clearly different pairs in the right order, where our bar is 85%. All ten that measure over 300 µΩ cm came out at 0.4 to 0.7 of that. Only one of the 93 held nitrogen, and none was a boride or phosphide of an early transition metal.", "numerical_tests": "In tests on other cells, a 4×4×4 mesh moved seven resistivities by −2 to +7%. In PBEsol, 200 atoms moved three glasses' by about 1%, and raised a better conductor's by 19%. Our own sum on VASP's matrix elements agreed within 3% in three cells, in r²SCAN and PBEsol.", "cautions": ["Some of these results are doubtful; see the notes after them."], "at_300_k_microohm_cm": 143.0, "its_standard_error_over_the_cells": 10.0, "by_cell_microohm_cm": {"1": 149.0, "2": 137.0, "3": 143.0, "4": 139.0, "5": 192.0, "6": 117.0}, "at_other_broadenings_microohm_cm": {"0.05 eV": 188.0, "0.2 eV": 135.0, "0.4 eV": 131.0}, "notes_on_the_results": {"cautions": ["In cell 5, Bragg reflections are stronger than in most of our glasses, and such partial order can lower the resistivity.", "In cells 1, 4 and 5, the program found no broadening at which the conductivity is level at 300 K.", "Halving or doubling the broadening changes it by over a fifth, so it isn't converged.", "Among the checked alloys that were calculated at 100 to 200 µΩ cm, one constant did as well as this method (22%), so a small difference from another such alloy may not be real."]}}, "thermal_conductivity": {"method": "The electrons' part is from the same Kubo–Greenwood sums, in r²SCAN without spin, by our plane-wave PAW DFT code. The vibrations' part is by the harmonic theory of Allen and Feldman, in r²SCAN without spin, by our plane-wave PAW DFT code. That relaxed the atoms of cells 1 and 2 again, and found the force constants by perturbation theory, at 500 eV and Γ with the levels smeared by 0.2 eV. They were interpolated to 4×4×4 wavevectors, and the theory's delta function was given a standard deviation of 0.57 to 0.6 meV. The structure is frozen at every temperature. Anharmonicity and the long free paths of sound waves are left out.", "known_error": "It failed our check on 17 totals from laboratories, with a root-mean-square error of the logarithm of 44%, against 42% for a guess from one resistivity for all. Without one paper's three Fe–Sn films, whose values are indirect, those are 27 and 39%. By a split made afterwards, the seven non-magnetic ones, all bulk glasses of Zr or Pd, give 9 and 15%, but are too few to judge by. The electrons' part has the resistivity's error. In five non-magnetic glasses the vibrations' part was 0.4 to 0.8 of what the measured total leaves after the Wiedemann–Franz law. Only room temperature was compared.", "cautions": ["Some of these results are doubtful; see the notes after them."], "total_at_300_k_w_per_m_k": 5.77, "electrons_part_at_300_k_w_per_m_k": 5.25, "their_lorenz_number_v2_per_k2": 2.5e-08, "vibrations_part_at_300_k_w_per_m_k": 0.52, "total_by_temperature_w_per_m_k": {"100 K": 2.09, "150 K": 3.04, "200 K": 3.97, "250 K": 4.87, "300 K": 5.77, "400 K": 7.57, "500 K": 9.39, "600 K": 11.2}, "notes_on_the_results": {"cautions": ["Halving or doubling the broadening changes the electrons' part by over a fifth, so it isn't converged."]}}, "thermopower": {"method": "The same Kubo–Greenwood sums, in r²SCAN without spin, by our plane-wave PAW DFT code.", "known_error": "It isn't converged in the mesh or the broadening, and halving or doubling that flipped its sign in about a third of 270 alloys. In three papers' nine glasses, eight of them based on Ca or Ga, its sign was right, and its root-mean-square error was 4 µV/K, against 6 for guessing zero. It didn't follow their changes with composition.", "at_300_k_microvolt_per_k": 7.6, "its_standard_error_over_the_cells": 2.0, "at_other_broadenings_microvolt_per_k": {"0.05 eV": 22.6, "0.2 eV": 1.1}}, "density_of_states": {"method": "Our sums over the same levels, in r²SCAN without spin, by our plane-wave PAW DFT code, each broadened by exp(−x²/s²) with s = 0.15 eV, and counting both spins.", "known_error": "It wasn't checked against measurements. A measured Sommerfeld coefficient is larger than the bare one, by the electrons' coupling to vibrations and spins.", "at_the_fermi_level_per_ev_and_atom": 0.26, "bare_sommerfeld_coefficient_mj_per_k2_and_mole_of_atoms": 0.61, "by_depth_below_the_fermi_level_per_ev_and_atom": {"0.5 eV": 0.29, "1 eV": 0.33, "1.5 eV": 0.38, "2 eV": 0.5, "2.5 eV": 0.85, "3 eV": 2.22, "3.5 eV": 2.5, "4 eV": 2.22, "4.5 eV": 2.17, "5 eV": 1.34, "5.5 eV": 0.79, "6 eV": 0.5, "6.5 eV": 0.36, "7 eV": 0.28, "7.5 eV": 0.17, "8 eV": 0.13}}, "thermodynamics": {"method": "Our harmonic sums over the modes of cells 1 and 2, in r²SCAN without spin, by our plane-wave PAW DFT code, at constant volume and with no part for electrons or spins.", "known_error": "They weren't checked against measurements. They leave out anharmonicity, expansion, the glass transition and the configurational entropy.", "heat_capacity_j_per_g_k": {"100 K": 0.279, "150 K": 0.366, "200 K": 0.413, "250 K": 0.44, "300 K": 0.457, "400 K": 0.475, "500 K": 0.485, "600 K": 0.49}, "vibrational_entropy_at_300_k_j_per_k_and_mole_of_atoms": 31.1, "zero_point_energy_mev_per_atom": 37.3}, "run_times": ["r²SCAN ground state and Kubo–Greenwood sums in our DFT code, 6 runs (98 to 102 atoms): 165 to 196 s each on 16 vCPUs (AMD EPYC).", "r²SCAN relaxation, perturbation theory and Allen–Feldman sums in our DFT code, 2 runs (98 to 102 atoms): 579 to 704 s each on 16 vCPUs (AMD EPYC)."]}